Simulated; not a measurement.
{"formula": "TiMn2As4", "space_group": "C2/m", "property": "relaxed structure and formation energy", "method": {"name": "r²SCAN", "program": "dft", "known_error": "On magnetic metals in our tests, it missed measured formation enthalpies by 0.08 eV per atom and volumes by 2% on average. Its competing phases and elements may have used any of our builds. Put on one zero, their energies agreed within 0.13 meV per atom in nine of ten, but about one magnetic run in fifty ended in another state."}, "notes": ["A learned potential took the relaxation's first steps, and DFT finished it. No distortion of lower symmetry was looked for, except any that an order of spins or orbitals brings, so the crystal may be unstable against one.", "The hull is built from a list of measured and predicted phases of these elements, in the same method. Most of those were relaxed by a learned potential and then loosely by DFT, which in a few left the potential's cell as it was.", "In our tests the cohesive energies of 22 transition metals missed by 0.4 eV per atom on average, and a compound carries its elements' errors in proportion.", "The states at the Fermi level are averaged over about 0.1 eV.", "A label such as As1 counts that element's sites, in the structure's order.", "Our list of phases has no other structure of this formula, so none was compared.", "r²SCAN can give a metal moments that are too large, or that the real one lacks, and can choose the wrong order."], "structure": {"cell": {"a": 12.918, "b": 3.548, "c": 6.216, "beta": 114.17}, "sites": [["Ti", "2a", 0, 0, 0], ["Mn", "4i", 0.2476, 0, 0.2823], ["As", "4i", 0.1527, 0, 0.8328], ["As", "4i", 0.389, 0, 0.6941]], "relaxed_in": "r²SCAN", "before_relaxation": {"source": "a calculated one from the Alexandria database", "space_group": "C2/m", "cell": {"a": 12.66, "b": 3.425, "c": 6.032, "beta": 113.1}, "sites": [["Ti", "2a", 0, 0, 0], ["Mn", "4i", 0.24, 0, 0.2999], ["As", "4i", 0.1635, 0, 0.8437], ["As", "4i", 0.394, 0, 0.6732]]}}, "values": {"formation_energy_eV_per_atom": -0.473, "energy_above_hull_meV_per_atom": 99, "cohesive_energy_eV_per_atom": 3.7, "band_gap_eV": 0.0, "states_at_fermi_level_per_eV_per_atom": 0.42, "unenhanced_sommerfeld_coefficient_mJ_per_K2_per_mol_of_atoms": 0.98, "density_g_per_cm3": 5.85, "volume_Å3_per_atom": 18.56, "magnetic_order": "antiferromagnetic", "kind_of_order_is_decided_in_this_method": true, "net_moment_μB_per_formula_unit": 0.0, "dimensions_of_bonding": 3, "is_polar": false, "nearest_neighbours_Å": {"Mn–As": 2.46, "Ti–As": 2.57}, "neighbours": {"Ti": "6 As (4 at 2.57 and 2 at 2.58 Å) and 2 Mn at 2.95 Å [TiAs₆ octahedron]", "Mn": "6 As (3 at 2.46 and 3 at 2.55 Å) and 1 Ti at 2.95 Å [MnAs₆ octahedron, angles 76 to 100°]", "As1": "3 Mn (2 at 2.46 and 1 at 2.55 Å) and 1 Ti at 2.58 Å", "As2": "3 Mn (1 at 2.46 and 2 at 2.55 Å) and 2 Ti at 2.57 Å"}, "shortest_distances_of_other_pairs_Å": {"Mn–Mn": 3.22, "Ti–Ti": 3.55}, "lowest_mixture_of_other_formulas": [{"formula": "TiMnAs2", "space_group": "P-3m1", "share_of_atoms": 0.571, "formation_energy_eV_per_atom": -0.778, "structure_is_by_analogy": true}, {"formula": "MnAs", "space_group": "P6_3/mmc", "share_of_atoms": 0.286, "formation_energy_eV_per_atom": -0.446, "structure_is_from": "the Materials Project"}, {"formula": "As", "share_of_atoms": 0.143}], "energy_above_that_mixture_meV_per_atom": 99}, "notes_on_the_results": {"notes": ["Through its 6 As, Ti shares faces with 2 Mn, edges with 2 Ti, and corners with 12 Mn. Through its 6 As, Mn shares a face with 1 Ti, edges with 6 Mn, and corners with 6 Ti.", "The formation energy is relative to ω-Ti (lower in r²SCAN than its usual form), antiferromagnetic δ-Mn (lower in r²SCAN than its usual form) and black As (not its usual form)."]}, "run_times": {"relaxation_and_ground_state": ["The learned potential PET-OMat, first guess at the structure, which DFT may not use (7 atoms): 9 s on 4 vCPUs (AMD EPYC).", "r²SCAN single point (7 atoms, 80 k-points, spin-polarised): 9 s on 4 vCPUs (AMD EPYC).", "r²SCAN single point, 30 runs (spin-polarised): from 7 s (7 atoms, 384 k-points, light settings) to 62 s (14 atoms, 384 k-points) on 16 vCPUs, summing to 9.2 min.", "r²SCAN relaxation, 5 runs (spin-polarised): from 14 s (7 atoms, 288 k-points, 4 steps) to 72 s (14 atoms, 150 k-points, 9 steps) on 16 vCPUs, summing to 3.7 min.", "r²SCAN single point with band energies (14 atoms, 384 k-points, bands at 262 k-points, spin-polarised): 65 s on 16 vCPUs (AMD EPYC).", "Together these used 3.8 vCPU-hours."]}}